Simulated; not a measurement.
{"material": "amorphous Zr₀.₉Ti₀.₁O₂ on Si", "family": "amorphous insulators on silicon, germanium and other cubic channels", "design": {"channel": "Si", "host": "Zr", "guest": "Ti", "share": 0.1, "nitrogen": 0}, "what": "one periodic stack of amorphous Zr₀.₉Ti₀.₁O₂ and Si(001), with two interfaces", "formula": "Ti4Zr33O90Si88", "method": "A stack is periodic, with two abrupt interfaces on Si(001), and has no native oxide, interlayer, hydrogen or fixed charge. The insulator has just enough extra anions to take the electrons of the faces' cut bonds. The insulator was melted and quenched between the faces by the learned potential PET-MAD, with every mass set to 25 u, under restraints that keep the channel whole, its back bonds free of anions, the anions apart and the film unpolarised. Then r²SCAN relaxed it for up to about eight steps at one k-point, with the channel's inner planes held, and lined up the two sides by the potentials at their atoms. The insulator's edges are medians over 6 cells of the glass alone, which PET-MAD quenched and r²SCAN relaxed. They are from PBE0 with 1/ε∞ of exact exchange, in one snapshot of PET-MAD's zero-point and 300 K vibrations. The channel's edges are HSE06's at r²SCAN's lattice, with the valence edge raised as spin–orbit coupling raises r²SCAN's. The code is our DFT code, but for the channel's lattice and spin–orbit shift and the glass's ε∞, which are VASP's.", "check_against_measurements": {"summary": "This method failed its check, against internal photoemission from one group on 12 channels and photoemission from seven groups on silicon. Between channels, a change in the insulator's conduction edge over the channel's valence edge was 0.68 eV off (root mean square), where 0.5 was allowed and predicting no change gives 0.70. A change of insulator was 0.69 eV off for electrons, against 0.64, and 0.87 for holes, against 0.92. Without silica, both were about twice as far off as predicting no change. Against internal photoemission, the conduction edges of insulators other than silica lay 0.5 eV too low on silicon, on average, and 0.5 eV too high on germanium. Barriers for holes were 0.7 eV too high on average, and Al₂O₃'s and HfO₂'s on silicon 0.9 to 2.3 eV too high. Nine of the alloy channels weren't compared, SiGe among them. The channel's gap, which the barrier for electrons subtracts, is unchecked, as are the density, the permittivity and the bonds.", "properties": {}}, "caveats": ["The potential feels no long-range field, and it sets where the ions near the interface end up, and so the interface's dipole. Melting eight pairs again in r²SCAN moved their mean barriers by up to 0.7 eV, and the standard errors leave that out.", "A stack has a gap if r²SCAN gives it over 0.3 eV at its one k-point. The others are averaged in, and the mean is unsound if they are the majority.", "By our own rule, a cell is partly crystallised if its cations' strongest Bragg peak is over half a perfect crystal's. Glassy ones have 0.15 to 0.4 of it, and some lie between.", "The hybrid's gaps of these glasses can miss those of real films by about 2 eV either way. Silica's is 9.9 eV against a measured 8.9 (Afanas'ev and Stesmans, 2000)."], "why_null": "On silicon, melts by this potential put the conduction edges of Al₂O₃, AlN and ZrO₂ 0.9 to 1.7 eV below those from internal photoemission, so such melts' barriers are left null where the cations are mostly Al or mostly Zr.", "against_photoemission": "This very pair wasn't compared. In the check's ZrO₂ on Si, the insulator's conduction edge over the channel's valence edge is 0.57 eV below the median of 3 series of measurements (whose values span 1.0 eV), and the barrier for holes is 0.30 eV above the median of 3 series of measurements (whose values span 0.6 eV). This design may miss by another amount.", "this_stack": {"electron_barrier_ev": null, "hole_barrier_ev": null, "r2scan_gap_at_one_k_point_ev": 0.668}, "mean_of_all_stacks": {"electron_barrier_ev": null, "hole_barrier_ev": null, "percent_with_a_gap": 100.0}, "partly_crystallised": false, "strongest_bragg_peak_of_the_cations": 0.262, "mean_atom_of_the_channel_faces": {"bonds_to_insulator_anions": 2.0, "bonds_to_insulator_cations": 0.0, "bonds_along_the_face": 0.0, "share_with_under_four_bonds": 0.0}, "largest_force_left_ev_angstrom": 0.077, "quench_ps": 13.8, "structure_from_learned_potential": {"lattice_angstrom": [[10.88, 0.0, 0.0], [0.0, 10.88, 0.0], [0.0, 0.0, 30.043]], "sites_fractional": [["Si", 0.9814, 0.9854, 0.4589], ["Si", 0.2754, 0.2837, 0.4565], ["Si", 0.9744, 0.4913, 0.4525], ["Si", 0.2611, 0.7707, 0.4487], ["Si", 0.4679, 0.9814, 0.4586], ["Si", 0.7644, 0.2847, 0.4531], ["Si", 0.4799, 0.4936, 0.4566], ["Si", 0.776, 0.7753, 0.456], ["Si", 0.1271, 0.3825, 0.411], ["Si", 0.3746, 0.1319, 0.4112], ["Si", 0.1192, 0.8846, 0.4077], ["Si", 0.3741, 0.6273, 0.4075], ["Si", 0.6207, 0.386, 0.408], ["Si", 0.8715, 0.1274, 0.4127], ["Si", 0.6232, 0.881, 0.4136], ["Si", 0.8725, 0.6329, 0.4065], ["Si", 0.0013, 0.2502, 0.3654], ["Si", 0.2507, 0.0061, 0.3635], ["Si", 0.0024, 0.7534, 0.362], ["Si", 0.2495, 0.5017, 0.3626], ["Si", 0.5017, 0.251, 0.3636], ["Si", 0.7488, 0.0025, 0.3652], ["Si", 0.5046, 0.7524, 0.3643], ["Si", 0.7486, 0.5045, 0.3619], ["Si", 0.125, 0.125, 0.3169], ["Si", 0.375, 0.375, 0.3169], ["Si", 0.125, 0.625, 0.3169], ["Si", 0.375, 0.875, 0.3169], ["Si", 0.625, 0.125, 0.3169], ["Si", 0.875, 0.375, 0.3169], ["Si", 0.625, 0.625, 0.3169], ["Si", 0.875, 0.875, 0.3169], ["Si", 0.0, 0.0, 0.2716], ["Si", 0.25, 0.25, 0.2716], ["Si", 0.0, 0.5, 0.2716], ["Si", 0.25, 0.75, 0.2716], ["Si", 0.5, 0.0, 0.2716], ["Si", 0.75, 0.25, 0.2716], ["Si", 0.5, 0.5, 0.2716], ["Si", 0.75, 0.75, 0.2716], ["Si", 0.125, 0.375, 0.2263], ["Si", 0.375, 0.125, 0.2263], ["Si", 0.125, 0.875, 0.2263], ["Si", 0.375, 0.625, 0.2263], ["Si", 0.625, 0.375, 0.2263], ["Si", 0.875, 0.125, 0.2263], ["Si", 0.625, 0.875, 0.2263], ["Si", 0.875, 0.625, 0.2263], ["Si", 0.0, 0.25, 0.1811], ["Si", 0.25, 0.0, 0.1811], ["Si", 0.0, 0.75, 0.1811], ["Si", 0.25, 0.5, 0.1811], ["Si", 0.5, 0.25, 0.1811], ["Si", 0.75, 0.0, 0.1811], ["Si", 0.5, 0.75, 0.1811], ["Si", 0.75, 0.5, 0.1811], ["Si", 0.125, 0.125, 0.1358], ["Si", 0.375, 0.375, 0.1358], ["Si", 0.125, 0.625, 0.1358], ["Si", 0.375, 0.875, 0.1358], ["Si", 0.625, 0.125, 0.1358], ["Si", 0.875, 0.375, 0.1358], ["Si", 0.625, 0.625, 0.1358], ["Si", 0.875, 0.875, 0.1358], ["Si", 0.0064, 0.993, 0.0892], ["Si", 0.2497, 0.2478, 0.0922], ["Si", 0.0016, 0.4989, 0.0905], ["Si", 0.2512, 0.7525, 0.0887], ["Si", 0.503, 0.996, 0.0883], ["Si", 0.7555, 0.2429, 0.0909], ["Si", 0.5037, 0.4997, 0.0924], ["Si", 0.7512, 0.7495, 0.0888], ["Si", 0.1238, 0.3691, 0.047], ["Si", 0.3713, 0.1234, 0.0466], ["Si", 0.1349, 0.8759, 0.0389], ["Si", 0.3842, 0.6281, 0.0473], ["Si", 0.6289, 0.3702, 0.0494], ["Si", 0.8773, 0.1149, 0.0452], ["Si", 0.6278, 0.8723, 0.0403], ["Si", 0.8838, 0.6247, 0.044], ["Si", 0.0162, 0.2256, 0.0016], ["Si", 0.2371, 0.0326, 0.9937], ["Si", 0.9885, 0.7658, 0.9955], ["Si", 0.2741, 0.4806, 0.009], ["Si", 0.4771, 0.2728, 0.0072], ["Si", 0.7774, 0.9748, 0.9959], ["Si", 0.5255, 0.7205, 0.996], ["Si", 0.7398, 0.5057, 0.0049], ["O", 0.2182, 0.227, 0.5013], ["O", 0.2352, 0.9436, 0.5498], ["O", 0.3766, 0.3793, 0.9929], ["O", 0.6976, 0.2697, 0.5011], ["O", 0.5152, 0.3409, 0.8285], ["O", 0.9888, 0.6112, 0.8681], ["Zr", 0.871, 0.5404, 0.816], ["O", 0.3594, 0.7451, 0.7022], ["O", 0.7737, 0.4973, 0.8716], ["Zr", 0.5096, 0.0728, 0.6892], ["Zr", 0.3395, 0.0526, 0.8826], ["O", 0.3971, 0.7603, 0.5604], ["Zr", 0.5112, 0.2975, 0.9001], ["O", 0.4785, 0.3308, 0.5628], ["O", 0.9953, 0.3538, 0.7329], ["O", 0.9884, 0.5606, 0.5005], ["Zr", 0.6547, 0.3681, 0.5545], ["O", 0.526, 0.1106, 0.8732], ["O", 0.0045, 0.3924, 0.6395], ["O", 0.633, 0.6092, 0.9913], ["Zr", 0.9658, 0.0078, 0.7033], ["O", 0.3278, 0.2509, 0.8911], ["O", 0.7648, 0.74, 0.9105], ["Zr", 0.5387, 0.1739, 0.8008], ["O", 0.8073, 0.4847, 0.5739], ["O", 0.645, 0.7375, 0.6745], ["O", 0.1459, 0.0562, 0.7057], ["O", 0.0191, 0.4184, 0.8128], ["O", 0.3638, 0.0044, 0.7266], ["Zr", 0.2031, 0.7569, 0.5574], ["O", 0.0257, 0.7163, 0.9451], ["O", 0.469, 0.225, 0.7404], ["O", 0.5926, 0.8762, 0.5802], ["O", 0.3579, 0.1171, 0.8098], ["O", 0.9162, 0.0655, 0.772], ["Zr", 0.1429, 0.4579, 0.7597], ["O", 0.1788, 0.6021, 0.593], ["O", 0.9136, 0.581, 0.7469], ["O", 0.5085, 0.7312, 0.9429], ["O", 0.7924, 0.4279, 0.6725], ["O", 0.4932, 0.017, 0.5102], ["Zr", 0.1347, 0.5804, 0.9097], ["O", 0.8816, 0.8749, 0.4722], ["Zr", 0.7062, 0.5722, 0.6415], ["Zr", 0.2647, 0.8928, 0.682], ["O", 0.2602, 0.4138, 0.8183], ["O", 0.8862, 0.8732, 0.9852], ["O", 0.7245, 0.1323, 0.8162], ["Zr", 0.9917, 0.7479, 0.7538], ["O", 0.5378, 0.5554, 0.502], ["Zr", 0.5726, 0.6893, 0.5512], ["O", 0.786, 0.3876, 0.7908], ["Zr", 0.5064, 0.6739, 0.7273], ["O", 0.3526, 0.4291, 0.6473], ["Zr", 0.2647, 0.1525, 0.7511], ["Zr", 0.4411, 0.3842, 0.7031], ["O", 0.6632, 0.0217, 0.6611], ["Zr", 0.0401, 0.0171, 0.8295], ["O", 0.2625, 0.3328, 0.7293], ["Zr", 0.7164, 0.0641, 0.8826], ["O", 0.5308, 0.2234, 0.9608], ["O", 0.3366, 0.124, 0.5837], ["Zr", 0.2292, 0.7713, 0.8239], ["O", 0.7347, 0.021, 0.947], ["Ti", 0.3744, 0.2811, 0.6033], ["O", 0.9, 0.904, 0.6431], ["Zr", 0.7407, 0.9509, 0.7819], ["O", 0.3796, 0.3868, 0.4703], ["Zr", 0.8651, 0.3502, 0.9054], ["Zr", 0.7083, 0.8683, 0.6329], ["Zr", 0.8892, 0.251, 0.6242], ["O", 0.5663, 0.6556, 0.8509], ["Zr", 0.6424, 0.6071, 0.9143], ["O", 0.5644, 0.5233, 0.6881], ["O", 0.2107, 0.3162, 0.5915], ["O", 0.369, 0.868, 0.4637], ["O", 0.3944, 0.7035, 0.7946], ["O", 0.4948, 0.4794, 0.8982], ["O", 0.7392, 0.709, 0.5051], ["O", 0.306, 0.0046, 0.9467], ["O", 0.3752, 0.8848, 0.8495], ["O", 0.7674, 0.4686, 0.9529], ["O", 0.1242, 0.1307, 0.9843], ["Ti", 0.0088, 0.7756, 0.6361], ["O", 0.6063, 0.7915, 0.7695], ["O", 0.9497, 0.2273, 0.8561], ["O", 0.8887, 0.154, 0.6798], ["O", 0.2701, 0.6253, 0.8669], ["O", 0.7472, 0.7106, 0.5926], ["O", 0.7121, 0.2497, 0.8982], ["O", 0.8762, 0.3815, 0.4636], ["O", 0.9363, 0.2776, 0.9605], ["O", 0.4481, 0.5052, 0.7595], ["O", 0.854, 0.8715, 0.7343], ["O", 0.1389, 0.6455, 0.7822], ["Zr", 0.8796, 0.6342, 0.546], ["O", 0.1018, 0.8517, 0.8673], ["Zr", 0.9099, 0.2622, 0.787], ["O", 0.1727, 0.8351, 0.6255], ["Zr", 0.9212, 0.7808, 0.8822], ["O", 0.0004, 0.7547, 0.5729], ["O", 0.2155, 0.5497, 0.9669], ["O", 0.6102, 0.0406, 0.7507], ["O", 0.7217, 0.2568, 0.5982], ["O", 0.1241, 0.5306, 0.6961], ["Zr", 0.4192, 0.9596, 0.5688], ["Ti", 0.5227, 0.7981, 0.825], ["Ti", 0.9426, 0.4797, 0.6911], ["O", 0.1599, 0.0968, 0.8721], ["O", 0.4666, 0.2311, 0.6572], ["O", 0.8782, 0.7461, 0.8131], ["O", 0.0414, 0.0403, 0.5033], ["O", 0.9156, 0.6382, 0.6559], ["O", 0.0809, 0.4037, 0.9021], ["O", 0.5779, 0.5469, 0.5925], ["Zr", 0.4203, 0.5148, 0.8292], ["O", 0.8798, 0.9667, 0.8611], ["O", 0.0714, 0.8228, 0.6981], ["O", 0.0055, 0.1586, 0.5877], ["O", 0.1172, 0.1868, 0.794], ["Zr", 0.1565, 0.2891, 0.8566], ["Zr", 0.1766, 0.4637, 0.6313], ["Zr", 0.1542, 0.1228, 0.5498], ["O", 0.6424, 0.9154, 0.8419], ["O", 0.1136, 0.8931, 0.7849], ["O", 0.4084, 0.9591, 0.6437], ["O", 0.2, 0.7148, 0.4936]]}, "structure_after_r2scan": {"lattice_angstrom": [[10.88, 0.0, 0.0], [0.0, 10.88, 0.0], [0.0, 0.0, 30.043]], "sites_fractional": [["Si", 0.9805, 0.9831, 0.4558], ["Si", 0.2735, 0.2812, 0.4546], ["Si", 0.9709, 0.4892, 0.4503], ["Si", 0.2576, 0.7693, 0.4465], ["Si", 0.4662, 0.978, 0.4567], ["Si", 0.7621, 0.2826, 0.4504], ["Si", 0.4806, 0.4888, 0.4547], ["Si", 0.7747, 0.7741, 0.4541], ["Si", 0.1256, 0.3817, 0.4104], ["Si", 0.3738, 0.1302, 0.4106], ["Si", 0.1176, 0.8833, 0.406], ["Si", 0.3736, 0.6256, 0.4074], ["Si", 0.6198, 0.3843, 0.4063], ["Si", 0.8702, 0.126, 0.4116], ["Si", 0.6217, 0.8795, 0.4127], ["Si", 0.8704, 0.6316, 0.4054], ["Si", 0.0005, 0.2496, 0.3647], ["Si", 0.2507, 0.0051, 0.3627], ["Si", 0.0009, 0.7517, 0.3611], ["Si", 0.2491, 0.5004, 0.3622], ["Si", 0.5001, 0.2493, 0.3627], ["Si", 0.7484, 0.001, 0.3643], ["Si", 0.5032, 0.7509, 0.3637], ["Si", 0.7478, 0.5033, 0.3609], ["Si", 0.125, 0.125, 0.3169], ["Si", 0.375, 0.375, 0.3169], ["Si", 0.125, 0.625, 0.3169], ["Si", 0.375, 0.875, 0.3169], ["Si", 0.625, 0.125, 0.3169], ["Si", 0.875, 0.375, 0.3169], ["Si", 0.625, 0.625, 0.3169], ["Si", 0.875, 0.875, 0.3169], ["Si", 0.0, 0.0, 0.2716], ["Si", 0.25, 0.25, 0.2716], ["Si", 0.0, 0.5, 0.2716], ["Si", 0.25, 0.75, 0.2716], ["Si", 0.5, 0.0, 0.2716], ["Si", 0.75, 0.25, 0.2716], ["Si", 0.5, 0.5, 0.2716], ["Si", 0.75, 0.75, 0.2716], ["Si", 0.125, 0.375, 0.2263], ["Si", 0.375, 0.125, 0.2263], ["Si", 0.125, 0.875, 0.2263], ["Si", 0.375, 0.625, 0.2263], ["Si", 0.625, 0.375, 0.2263], ["Si", 0.875, 0.125, 0.2263], ["Si", 0.625, 0.875, 0.2263], ["Si", 0.875, 0.625, 0.2263], ["Si", 0.0, 0.25, 0.1811], ["Si", 0.25, 0.0, 0.1811], ["Si", 0.0, 0.75, 0.1811], ["Si", 0.25, 0.5, 0.1811], ["Si", 0.5, 0.25, 0.1811], ["Si", 0.75, 0.0, 0.1811], ["Si", 0.5, 0.75, 0.1811], ["Si", 0.75, 0.5, 0.1811], ["Si", 0.125, 0.125, 0.1358], ["Si", 0.375, 0.375, 0.1358], ["Si", 0.125, 0.625, 0.1358], ["Si", 0.375, 0.875, 0.1358], ["Si", 0.625, 0.125, 0.1358], ["Si", 0.875, 0.375, 0.1358], ["Si", 0.625, 0.625, 0.1358], ["Si", 0.875, 0.875, 0.1358], ["Si", 0.0054, 0.9927, 0.0889], ["Si", 0.2492, 0.2474, 0.0918], ["Si", 0.0022, 0.4983, 0.09], ["Si", 0.2512, 0.7516, 0.0885], ["Si", 0.5027, 0.996, 0.0881], ["Si", 0.7553, 0.2422, 0.0907], ["Si", 0.5038, 0.4996, 0.0921], ["Si", 0.7509, 0.7485, 0.0885], ["Si", 0.1233, 0.368, 0.0458], ["Si", 0.3703, 0.122, 0.0458], ["Si", 0.1329, 0.8741, 0.0382], ["Si", 0.3819, 0.6259, 0.0463], ["Si", 0.6273, 0.3678, 0.0487], ["Si", 0.8757, 0.1134, 0.0442], ["Si", 0.6264, 0.8705, 0.0394], ["Si", 0.8821, 0.6231, 0.043], ["Si", 0.0159, 0.2228, 0.0012], ["Si", 0.234, 0.0314, 0.9937], ["Si", 0.9852, 0.7652, 0.9949], ["Si", 0.2748, 0.477, 0.0076], ["Si", 0.4753, 0.2714, 0.0063], ["Si", 0.7767, 0.9717, 0.9951], ["Si", 0.5231, 0.7186, 0.9956], ["Si", 0.7367, 0.5041, 0.0046], ["O", 0.2161, 0.225, 0.4998], ["O", 0.2297, 0.9364, 0.5507], ["O", 0.3774, 0.378, 0.9894], ["O", 0.6922, 0.2661, 0.498], ["O", 0.5079, 0.3351, 0.8269], ["O", 0.9876, 0.614, 0.8659], ["Zr", 0.867, 0.539, 0.8158], ["O", 0.357, 0.7406, 0.7004], ["O", 0.7728, 0.4918, 0.8705], ["Zr", 0.5027, 0.0665, 0.6886], ["Zr", 0.332, 0.0475, 0.8822], ["O", 0.3943, 0.7524, 0.5565], ["Zr", 0.5053, 0.2922, 0.9], ["O", 0.4715, 0.3292, 0.5612], ["O", 0.9882, 0.3482, 0.7314], ["O", 0.9839, 0.5596, 0.4983], ["Zr", 0.6479, 0.3651, 0.5509], ["O", 0.5184, 0.1059, 0.8722], ["O", 0.9979, 0.3883, 0.6371], ["O", 0.6304, 0.6069, 0.9895], ["Zr", 0.9593, 0.0057, 0.7024], ["O", 0.3221, 0.2463, 0.8894], ["O", 0.7577, 0.7347, 0.9072], ["Zr", 0.5316, 0.1678, 0.8001], ["O", 0.7997, 0.4793, 0.5698], ["O", 0.64, 0.7298, 0.6736], ["O", 0.1399, 0.0537, 0.7038], ["O", 0.0129, 0.4142, 0.8116], ["O", 0.357, 0.9979, 0.726], ["Zr", 0.2004, 0.7471, 0.5555], ["O", 0.0214, 0.7133, 0.9441], ["O", 0.4623, 0.2176, 0.7391], ["O", 0.5862, 0.8673, 0.5803], ["O", 0.3504, 0.113, 0.8086], ["O", 0.9096, 0.0631, 0.7702], ["Zr", 0.1356, 0.4548, 0.7584], ["O", 0.1774, 0.5843, 0.5861], ["O", 0.9145, 0.5757, 0.7457], ["O", 0.5052, 0.7279, 0.942], ["O", 0.7875, 0.4223, 0.6701], ["O", 0.4916, 0.0094, 0.509], ["Zr", 0.1297, 0.5767, 0.9097], ["O", 0.8814, 0.8727, 0.4698], ["Zr", 0.6972, 0.5649, 0.6406], ["Zr", 0.2585, 0.8867, 0.6813], ["O", 0.2542, 0.4093, 0.8169], ["O", 0.8854, 0.8724, 0.9806], ["O", 0.7177, 0.1276, 0.8153], ["Zr", 0.9847, 0.746, 0.753], ["O", 0.5436, 0.5433, 0.501], ["Zr", 0.5697, 0.6829, 0.5497], ["O", 0.7806, 0.3877, 0.7886], ["Zr", 0.5012, 0.6681, 0.7268], ["O", 0.3473, 0.4225, 0.6462], ["Zr", 0.2575, 0.1476, 0.7502], ["Zr", 0.4344, 0.3776, 0.7021], ["O", 0.654, 0.0133, 0.6594], ["Zr", 0.0334, 0.0141, 0.8288], ["O", 0.2556, 0.3279, 0.7283], ["Zr", 0.7078, 0.0583, 0.8823], ["O", 0.5289, 0.2192, 0.9599], ["O", 0.3388, 0.1197, 0.5794], ["Zr", 0.223, 0.7665, 0.8229], ["O", 0.7297, 0.0172, 0.9461], ["Ti", 0.3719, 0.2739, 0.602], ["O", 0.8956, 0.899, 0.6416], ["Zr", 0.7358, 0.9457, 0.7817], ["O", 0.3789, 0.3834, 0.4681], ["Zr", 0.8582, 0.345, 0.906], ["Zr", 0.7046, 0.8607, 0.6323], ["Zr", 0.8827, 0.2468, 0.6206], ["O", 0.5594, 0.6497, 0.8495], ["Zr", 0.6357, 0.6028, 0.9144], ["O", 0.5579, 0.5163, 0.687], ["O", 0.206, 0.3039, 0.5916], ["O", 0.3647, 0.8671, 0.4613], ["O", 0.3882, 0.6989, 0.7932], ["O", 0.4901, 0.4738, 0.8964], ["O", 0.7363, 0.7089, 0.5035], ["O", 0.3016, 0.0012, 0.9459], ["O", 0.368, 0.8808, 0.8479], ["O", 0.7618, 0.4649, 0.9521], ["O", 0.1227, 0.1293, 0.9818], ["Ti", 0.0037, 0.7696, 0.6356], ["O", 0.6003, 0.786, 0.7689], ["O", 0.9438, 0.2232, 0.8549], ["O", 0.8832, 0.1474, 0.6757], ["O", 0.2626, 0.6216, 0.8654], ["O", 0.7415, 0.7031, 0.5914], ["O", 0.706, 0.2445, 0.8965], ["O", 0.8742, 0.3783, 0.4618], ["O", 0.9345, 0.2735, 0.9596], ["O", 0.4414, 0.4999, 0.7584], ["O", 0.8464, 0.8681, 0.7327], ["O", 0.1354, 0.6427, 0.7795], ["Zr", 0.8755, 0.6297, 0.5442], ["O", 0.096, 0.8528, 0.8658], ["Zr", 0.9018, 0.2595, 0.7868], ["O", 0.1715, 0.8147, 0.6254], ["Zr", 0.9172, 0.7797, 0.8829], ["O", 0.9973, 0.7468, 0.5726], ["O", 0.2163, 0.546, 0.9649], ["O", 0.6053, 0.0345, 0.7497], ["O", 0.7153, 0.2526, 0.5947], ["O", 0.1193, 0.5221, 0.6938], ["Zr", 0.4159, 0.9528, 0.567], ["Ti", 0.5158, 0.7926, 0.8242], ["Ti", 0.9379, 0.473, 0.6896], ["O", 0.1537, 0.0939, 0.8705], ["O", 0.4627, 0.2249, 0.6558], ["O", 0.8717, 0.7433, 0.8116], ["O", 0.0431, 0.0373, 0.5001], ["O", 0.9114, 0.6335, 0.6551], ["O", 0.0742, 0.4017, 0.9004], ["O", 0.5716, 0.5408, 0.5915], ["Zr", 0.4146, 0.5092, 0.8283], ["O", 0.8711, 0.9622, 0.8587], ["O", 0.0646, 0.8217, 0.6972], ["O", 0.9991, 0.156, 0.584], ["O", 0.1101, 0.1839, 0.7927], ["Zr", 0.1501, 0.286, 0.8556], ["Zr", 0.1721, 0.4556, 0.6288], ["Zr", 0.1513, 0.1183, 0.5474], ["O", 0.634, 0.9111, 0.8408], ["O", 0.1066, 0.8893, 0.7835], ["O", 0.3978, 0.9565, 0.6425], ["O", 0.194, 0.7148, 0.4912]]}, "definitions": "The barrier for holes is the channel's valence edge less the insulator's, and that for electrons is the insulator's conduction edge less the channel's. By our own rule, the glass's valence edge passes over one filled level for every 20 anions, which in oxides usually puts it 0.2 to 0.7 eV under the highest, and with nitrogen can put it further. Its conduction edge passes over up to as many empty levels that are spread over fewer than ten atoms.", "run_times": ["r²SCAN and HSE06 on the channel's crystal in our DFT code (8 atoms): 26 s on 16 vCPUs (Intel Xeon).", "melt, quench and vibrations of the glass with PET-MAD, 6 runs (99 atoms): 1,673 to 2,534 s each on 4 vCPUs (AMD EPYC, Intel Xeon).", "r²SCAN relaxation of the glass in our DFT code, 6 runs (99 atoms): 88 to 442 s each on 16 vCPUs (AMD EPYC, Intel Xeon).", "levels of the glass in our DFT code, once with HSE06 and twice with dielectric-dependent PBE0, 6 runs (99 atoms): 208 to 513 s each on 16 vCPUs (AMD EPYC, Intel Xeon).", "melt and quench of the insulator on the channel with PET-MAD, 10 runs (215 atoms): 408 to 1,411 s each on 16 vCPUs (AMD EPYC, Intel Xeon).", "r²SCAN relaxation of the stack in our DFT code, 10 runs (215 atoms): 114 to 451 s each on 16 vCPUs (AMD EPYC, Intel Xeon)."]}